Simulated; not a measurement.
{"formula": "Sc8Se", "space_group": "P-62m", "property": "electric field gradients and quadrupole couplings", "method": {"name": "r²SCAN", "program": "dft", "known_error": "In our tests on 74 crystals, 83 quadrupole couplings of various elements lay typically 10% from the measured ones, and within 25% four times in five, though small ones can be far off."}, "notes": ["The gradients are for atoms at rest. Vzz is the tensor's principal value of largest size. A coupling is the size of eQVzz/h, for the isotope's tabulated quadrupole moment Q (Stone, IAEA, INDC(NDS)-0833, 2021). A site's number counts its element's sites in the structure's order."], "caution": "Some of these results are doubtful; see the notes after them.", "structure": {"cell": {"a": 8.313, "c": 3.511}, "sites": [["Sc", "2c", "1/3", "2/3", 0], ["Sc", "3f", 0.2629, 0, 0], ["Sc", "3g", 0.6053, 0, 0.5], ["Se", "1b", 0, 0, 0.5]], "relaxed_in": "r²SCAN", "starting_structure": "a guess, made by putting other elements into another crystal's structure, and relaxing or resizing it with learned potentials"}, "values": {"sites": {"Sc1": {"Vzz_1e21_V_per_m2": -1.15, "asymmetry": 0.0, "Vzz_axis": "along c", "isotope": "45Sc", "quadrupole_coupling_size_MHz": 6.12, "highest_NQR_line_MHz": 1.31}, "Sc2": {"Vzz_1e21_V_per_m2": 0.51, "asymmetry": 0.68, "Vzz_axis": "along c", "isotope": "45Sc", "quadrupole_coupling_size_MHz": 2.72, "highest_NQR_line_MHz": 0.553}, "Sc3": {"Vzz_1e21_V_per_m2": -4.07, "asymmetry": 0.45, "Vzz_axis": "along c", "isotope": "45Sc", "quadrupole_coupling_size_MHz": 21.7, "highest_NQR_line_MHz": 4.54}, "Se": {"Vzz_1e21_V_per_m2": -9.61, "asymmetry": 0.0}}}, "ground_state": {"method": "r²SCAN", "program": "dft", "energy_above_hull_meV_per_atom": 12, "magnetic_order": "none"}, "notes_on_the_results": {"notes": ["At Se, a coarser mesh of k-points may change the gradient by up to a quarter, or by 0.04 × 10²¹ V/m² where it is small."]}, "run_times": {"this_property": ["r²SCAN single point with electric field gradients (9 atoms, 2,300 k-points): 21 s on 16 vCPUs (AMD EPYC).", "r²SCAN single point with electric field gradients (9 atoms, 1,152 k-points): 36 s on 4 vCPUs (AMD EPYC).", "Together these used 8.0 vCPU-minutes."]}}